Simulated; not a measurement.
{"formula": "AgInZrS4", "space_group": "Imma", "property": "large polarons", "method": {"name": "r²SCAN, by Fröhlich's model and Feynman's solution of it, from the band masses, the Born charges and the vibrations at Γ", "program": "dft", "known_error": "In our tests on six simple semiconductors and halides, the electrons' coupling lay within 20% of the value that follows from measurements in five (listed by Devreese, arXiv:cond-mat/0004497) and was half of it in CuCl (whose measured phonon we took from memory), and holes, edges of d or f bands and compounds of Pb, Bi or Po weren't tested."}, "notes": ["Spin–orbit coupling is left out. Where an edge is made of the levels of In, other than s levels, it can change that carrier's mass severalfold, and the other values change with the mass.", "Masses are in electron masses, at the polar phonons' energy from each band edge, and α is the Fröhlich coupling. The model leaves out short-range forces, which can trap a carrier whatever its α.", "Here k is in the reciprocal vectors of the cell that is given.", "The remaining notes are on the crystal's structure and ground state.", "r²SCAN puts Cu's and Ag's filled d levels too high, so such a compound's gap is typically 0.6 to 1.1 eV too narrow, and can close."], "caution": "Some of these results are doubtful; see the notes after them.", "structure": {"cell": {"a": 7.541, "b": 7.606, "c": 11.089}, "sites": [["Ag", "4e", 0, 0.25, 0.621], ["In", "4a", 0, 0, 0], ["Zr", "4c", 0.25, 0.25, 0.25], ["S", "8h", 0, 0.0195, 0.2469], ["S", "8i", 0.2334, 0.25, 0.0151]], "relaxed_in": "r²SCAN", "starting_structure": "a calculated one from the Alexandria database"}, "values": {"electron_frohlich_coupling": 1.17, "electron_polaron_binding_meV": 35, "electron_polaron_mass_m_e": 0.51, "hole_frohlich_coupling": 1.51, "hole_polaron_binding_meV": 43, "hole_polaron_mass_m_e": 0.95, "mean_longitudinal_polar_phonon_meV": 29}, "ground_state": {"method": "r²SCAN", "program": "dft", "energy_above_hull_meV_per_atom": 17, "magnetic_order": "none"}, "notes_on_the_results": {"notes": ["ε∞ is 8.27 and ε₀ is 26.3, and 1/ε∞ − 1/ε₀, as a mean over directions, is 0.0821. The longitudinal polar modes that screen most lie between 19 and 42 meV.", "Electrons, at Γ: the conductivity mass is 0.41, and α uses ⟨√m⟩² = 0.40. Summed over the polar modes, α is 1.17, and with a mean phonon of 29 meV the length √(ħ/2mω) is 18.0 Å. The polaron is bound by 34.7 meV, and its mass is 0.51.", "Holes, at Γ: the conductivity mass is 0.67, and α uses ⟨√m⟩² = 0.65. Summed over the polar modes, α is 1.51, and with a mean phonon of 28 meV the length √(ħ/2mω) is 14.3 Å. The polaron is bound by 43.5 meV, and its mass is 0.95. With the band's anisotropy, the coupling adds to the polaron's mass, to first order, as α = 1.93 would in a round band. By direction and band, the masses run from about 0.19 to 2.0 or more, so one mass stands for them only roughly. Another valley at the zone-boundary point k = (0, 0.5, 0.5), 0.12 eV further from the gap, is left out.", "Each band within 0.12 eV of an edge is calculated out to 0.4 Å⁻¹ from it, and interpolated smoothly between the calculated directions. The conductivity mass is from the carriers' mean squared speed in those bands, by Boltzmann's weights. Their kT is set to two fifths of the phonons' energy, so that a parabolic band's current would be carried at that energy.", "For the coupling and the range of masses, a band is taken as a parabola in each direction, which understates α and the polaron's mass where it flattens further out. Where it doesn't reach the phonons' energy, the parabola is fitted where it comes nearest to that, and is rough. In the coupling, a split-off band counts by its Boltzmann factor at 300 K, or is left out if it's over 0.04 eV away and flat in some direction. A polaron's mass is the conductivity mass times the factor that Feynman's whole solution gives for the ellipsoid that best fits its band.", "With so narrow a calculated gap, ε∞ and a light band's mass can be far off, and the polarons' values with them."]}, "run_times": {"this_property": ["r²SCAN DFPT Γ-point phonons, permittivity and Born charges with their ground state (14 atoms, 72 k-points, 6×6×6 k-mesh for the density and further k-points of its own for the field's response): 4.3 min on 16 vCPUs (Intel Xeon).", "r²SCAN single point with band energies (14 atoms, 72 k-points, bands at 56 k-points): 11 s on 16 vCPUs (Intel Xeon).", "r²SCAN single point with band energies, 3 runs (14 atoms, 72 k-points): from 15 s (bands at 17 k-points) to 18 s (bands at 18 k-points) on 4 vCPUs (Intel Xeon), summing to 50 s.", "Together these used 75 vCPU-minutes."]}}